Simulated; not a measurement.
{"formula": "NbON", "space_group": "C2/m", "property": "spin–orbit splittings at the band edges", "method": {"name": "r²SCAN with spin–orbit coupling", "program": "dft", "known_error": "In our tests on 11 semiconductors with no atom heavier than tellurium, r²SCAN's split-off energies were typically 5% under the measured ones (in Carrier and Wei, arXiv:cond-mat/0403409), while its gaps are usually too narrow, and its spin splittings have had only one test against measurement (Sakano et al., arXiv:1205.3005)."}, "notes": ["The bands, and so the gap, were made self-consistent with spin–orbit coupling, with no atom moved.", "The crystal has an inversion, which with time reversal keeps every level twofold, so no band's spins are split.", "Coordinates of k are in the reciprocal axes of the conventional cell.", "The remaining notes are on the crystal's structure and ground state.", "The gap in r²SCAN is typically 20 to 30% too narrow, by our tests."], "structure": {"cell": {"a": 12.651, "b": 3.953, "c": 6.713, "beta": 106.41}, "sites": [["Nb", "4i", 0.1014, 0, 0.2184], ["Nb", "4i", 0.2098, 0, 0.7966], ["O", "4i", 0.0572, 0, 0.8767], ["O", "4i", 0.1242, 0, 0.513], ["N", "4i", 0.2572, 0, 0.1426], ["N", "4i", 0.3604, 0, 0.7657]], "relaxed_in": "r²SCAN", "starting_structure": "a calculated one from the Materials Project"}, "values": {"r²SCAN_gap_without_the_coupling_eV": 2.1, "r²SCAN_gap_with_the_coupling_eV": 2.1, "valence_top_at": "zone-boundary point k = (1, 0, −0.5)", "conduction_bottom_at": "near k = (0.88, 0, −0.23)", "valence_spin_splitting_meV": 0, "valence_spin_splitting_coefficient_α_eV_Å": 0, "conduction_spin_splitting_meV": 0, "conduction_spin_splitting_coefficient_α_eV_Å": 0}, "measured": ["Measured on NbNO (P21/c): band gap 2.1 eV (film)."], "ground_state": {"method": "r²SCAN", "program": "dft", "energy_above_hull_meV_per_atom": 84, "magnetic_order": "none"}, "notes_on_the_results": {"notes": ["Without the coupling, neither edge is a threefold level that lies clear of the other bands, so no split-off energy is given.", "The remaining notes are on the crystal's structure and ground state.", "The crystal lies 84 meV per atom above another structure of this formula, a measured one (COD 1525453) in space group P2_1/c."]}, "run_times": {"this_property": ["r²SCAN+SOC single point with band energies (12 atoms, 72 k-points, with a search for the band edges over many further k-points): 7 s on 16 vCPUs (AMD EPYC)."]}}